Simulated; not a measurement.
{"formula": "MgTi2O2(PO4)2", "space_group": "P2_1/c", "property": "point defect", "of": {"defect": "N on O's site", "site": ["O", "4e", 0.2592, 0.5083, 0.1768]}, "method": {"name": "r²SCAN supercell at one k-point, searched from several starting structures in PBEsol, relaxed in VASP, given its energies by single points in our DFT code, corrected for its size, and set against HSE06's band edges", "program": "VASP 6.6.1 for the supercells' structures, with our DFT code for their energies, our DFT code for the band edges and the permittivity, and pydefect 0.10.1 for the correction", "known_error": "Twenty-four acceptors' levels were 0.26 eV from measured ones on average, and mostly too deep; formation energies were 0.5 eV off for Schottky and Frenkel pairs, nearly all in halides, and a like calculation of neutral oxygen vacancies was 0.8 eV off. All those tests but the oxygen vacancies' had VASP's energies for the supercells, and not our DFT code's. The cells weren't relaxed again in our DFT code, which would usually change the energies only slightly. A capture's relaxation and emission peak are more sensitive to that."}, "notes": ["Each charge's spin was chosen at a k-point that splits degenerate levels, and in PBEsol unless another came close there, so a higher one may be the true one. Only the nearest neighbours are listed, so longer bonds may be left out. In such a compound of Ti, HSE06's gap may be too wide as well as too narrow, and the levels' depths err with it. The edges' error also passes into the formation energies of charged states, and of those with a shallow or localised carrier.", "The remaining notes are on the crystal's structure and ground state.", "In a wide-gap oxide of Ti, V, Nb, Ta, Mo or W, the gap in r²SCAN is typically 0 to 15% below the measured edge of absorption, by our tests."], "caution": "Some of these results are doubtful; see the notes after them.", "values": {"host_band_gap_eV": 5.07, "stable_charges": [1, 0, -1], "transition_levels": [{"charges": "+1/0", "above_valence_band_eV": null, "below_conduction_band_eV": null}, {"charges": "0/-1", "above_valence_band_eV": 2.32, "below_conduction_band_eV": 2.75}], "formation_energy_with_fermi_level_at_valence_band_top_eV": {"+1": null, "0": 2.67, "-1": 4.99}, "formation_energy_with_fermi_level_in_mid_gap_eV": 2.46, "growth_for_these_energies": {"favours_the_defect": "most", "chemical_potentials_from_elements_at_0_K_eV": {"N": -1.03, "O": -3.48}, "in_equilibrium_with": ["N₂ gas at 1000 K and 1 bar", "elemental P", "solid TiO₂ from the Materials Project", "solid Mg₂P₂O₇ from the Materials Project"]}, "unpaired_electrons": {"+1": null, "0": 1, "-1": 0}, "capture_of_a_carrier": {"charge_before": 0, "captures": "electron", "zero_phonon_line_eV": 2.75, "relaxation_energy_eV": 1.32, "mean_phonon_energy_meV": 79, "huang_rhys_factor": 16.6, "classical_barrier_to_nonradiative_capture_eV": 0.39, "emission_peak_if_radiative_eV": 1.43, "emission_width_at_300_K_eV": 0.8}}, "structure": {"cell": {"a": 7.36, "b": 7.404, "c": 7.323, "beta": 119.47}, "sites": [["Mg", "2a", 0, 0, 0], ["Ti", "4e", 0.2665, 0.2225, 0.793], ["P", "4e", 0.2444, 0.6216, 0.9947], ["O", "4e", 0.0593, 0.7481, 0.4134], ["O", "4e", 0.2139, 0.0034, 0.3136], ["O", "4e", 0.2313, 0.1607, 1.0015], ["O", "4e", 0.2592, 0.5083, 0.1768], ["O", "4e", 0.443, 0.7336, 0.0716]], "relaxed_in": "r²SCAN", "starting_structure": "a calculated one from the Materials Project"}, "ground_state": {"method": "r²SCAN", "program": "our DFT code", "energy_above_hull_meV_per_atom": 0, "magnetic_order": "none"}, "notes_on_the_results": {"notes": ["Charges from +1 to −1 were calculated, in a supercell of 90 atoms whose images lie 10.4 Å apart. There, at one mean-value k-point, away from Γ, VASP relaxed twelve defect structures with PBEsol, and then, with r²SCAN, the best at each charge that the defect held. A relaxation stops, often at its first step in the second functional, once it is predicted to gain under 4 meV more in the first or 8 meV in the second, and that gain is counted. One that runs out of steps may have up to 50 meV left. The size correction (after Kumagai and Oba) uses a static permittivity of 8.9 to 14.2 by axis. Of three sites it is on the one that is lowest at a charge of −1, by 0.06 and 0.45 eV in PBEsol. Its other charges were started only there, and on another site its levels may differ. Of the five sites that O has, only three were calculated.", "Aligned by the mean electrostatic potential, HSE06's valence-band top lies 0.77 eV below r²SCAN's, and its conduction-band bottom 0.62 eV above r²SCAN's, whose gap is 3.67 eV with the supercell's settings. Unless it is said below, a deep level stays put while those edges move, so its depth changes by that edge's shift.", "The formation energies and levels are from single points in our DFT code with r²SCAN, at the same k-point, on the structures that VASP relaxed: the perfect cell's and the defect's at charges of +1, 0 and −1. The elements' energies are our DFT code's too, as the chemical potentials are. The structures, the spins, the orbitals that decide which states count and the relaxation that follows a capture are VASP's. So are r²SCAN's own gap and band edges above, and the energy by which the perfect crystal traps a carrier, which therefore compares only roughly with the energies here.", "At a charge of −1, it has 1 P at 1.56 Å and 1 Ti at 1.80 Å, where O had 1 P at 1.53 Å and 1 Ti at 1.90 Å. At a charge of 0, with one unpaired electron and 69% of the atoms' spin on one N, it has 1 P at 1.61 Å and 1 Ti at 1.92 Å, where O had 1 P at 1.53 Å and 1 Ti at 1.90 Å. At a charge of +1, with two unpaired electrons and 70% of the atoms' spin on one N, it has 1 P at 1.68 Å and 1 Ti at 2.09 Å, where O had 1 P at 1.53 Å and 1 Ti at 1.90 Å.", "At a charge of 0 the defect can capture an electron from the conduction-band bottom, which frees 2.75 eV. The atoms then move, by 2.0 amu^½ Å in mass-weighted distance, and give 1.32 eV to phonons, so the emission peaks at 1.43 eV. Of that relaxation, 0.38 eV is the correction for the cell's size, mostly for the ions' polarisation beyond it. The motion and its forces are only those within the cell. By the forces that set off that motion, the phonons' mean energy is 79 meV, and so the Huang–Rhys factor is 17. That makes the band 0.76 eV wide at half its height in the cold, and 0.80 eV at 300 K. The two states' parabolas cross 0.39 eV up, which is the classical barrier to capture without light. Any error in HSE06's gap passes into these energies. Stiff modes rule the phonons' mean energy, so the Huang–Rhys factor is a lower bound. The electron is taken from its band's edge, though by this method it first traps itself in this crystal, by 0.78 eV, which would lower the zero-phonon line by as much. In our tests in GaN, this method's emission peaks were 0.15 to 0.9 eV too low.", "N₂ and O₂ are taken as no richer than at 1000 K and 1 bar, and all else is at 0 K. With the Fermi level less than 0.07 eV below the conduction-band bottom its energy is below zero, so it would form until it had pushed the Fermi level back.", "With two or more holes, this defect may have a lower structure than the search found, since the atoms around it can then bond or move in more ways than were tried. So the values that this is likeliest to change aren't given, and the others are for the structures that were found."]}, "run_times": {"this_property": ["Our DFT code, r²SCAN single point, 5 runs: from 15 s (30 atoms, 36 k-points) to 1.7 min (90 atoms, 1 k-point, spin-polarised) on 4 vCPUs, summing to 4.5 min.", "Our DFT code, HSE06 single point with band energies (30 atoms, 20 k-points, bands at 3 k-points): 1.8 min on 16 vCPUs (AMD EPYC).", "Our DFT code, r²SCAN single point with band energies (30 atoms, 64 k-points, bands at 4 k-points): 7 s on 16 vCPUs (AMD EPYC).", "Our DFT code, r²SCAN DFPT Γ-point phonons, permittivity and Born charges with their ground state (30 atoms, 36 k-points, further k-points of its own for the field's response): 82 s on 16 vCPUs (AMD EPYC).", "pydefect, finite-size charge corrections, 13 runs: 2 to 3 s each on 4 vCPUs (AMD EPYC), summing to 28 s.", "Its runs, timed or not, include those on the perfect crystal, and any on an element, but not those behind its hull of competing phases."]}}